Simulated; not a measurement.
{"material": "P-3m1 Ca(OH)₂(0001) on monolayer MoS₂", "what": "A dielectric film's permittivity, and the inverse capacitance of its ideal interface, calculated in r²SCAN+rVV10", "check_against_measurements": "The interface capacitance from this method failed its check against measurements, so it is only an ideal, abrupt interface's and shouldn't be taken for a real device's. On six measured capacitors it did worse than guessing, being about 60 m²/F too low for two of amorphous Al₂O₃, for which sapphire stood in, and from 7 too low to 9 too high for the others. The permittivities were far better than guessing, but also missed the bars that were set beforehand: the static one through a few crystals with soft modes, and the electronic one narrowly.", "cell": {"method": "Both lattices are from r²SCAN+rVV10 in VASP, and the channel is strained to fit the film. This is the pair's smallest fit, whose faces needn't be those that would grow. The learned potential PET-MAD, with D3's dispersion, relaxed 32 placings and chose the endings and how the two lie, on a thicker channel that was then cut to one layer. r²SCAN+rVV10 in our DFT code then relaxed the stack to 0.01 eV/Å, within any symmetry that it nearly had, and with the channel's furthest plane of atoms held where that potential left it. The DFT runs have no spin. It wasn't searched for unstable modes, and nothing tests whether the two would react.", "film": {"bulk_lattice_lengths_A": [3.573, 3.573, 4.729], "atoms": 175, "thickness_between_outer_atoms_A": 23.3, "plane_at_the_interface_before_relaxing": "7 H"}, "channel": {"bulk_lattice_lengths_A": [3.175, 3.175, 12.402], "atoms": 27, "thickness_between_outer_atoms_A": 3.1, "plane_at_the_interface_before_relaxing": "9 S", "strain_in_the_plane": "−0.8% and −0.8%"}, "shortest_distance_across": "2.46 Å, from the channel's S to the film's H"}, "definitions": "The permittivity is along the film's normal. For a film of thickness t, 1/C per area is t/(ε ε₀) plus this one interface's inverse capacitance, and a capacitor's other interface adds its own. t counts from where the film would begin if all its atoms had the density of its middle, and each Å by which that plane is moved into the film adds 11.29/ε m²/F. A negative value only means that the film acts thinner than t. The added oxide thickness is the same quantity in Å of SiO₂. The channel's quantum capacitance is left out, and is a further term in series, which can be far larger. Here t counts from 2.05 Å above the channel's highest atom. Our DFT code's own output counts t from the input's dielectric_boundary, midway between the two sides, so it prints another value.", "with_relaxed_ions": {"method": "r²SCAN+rVV10, on 3×3 k-points with 0.026 eV of Fermi–Dirac smearing. A charged sheet over the film draws in 3×10¹² electrons per cm², and the values come from a straight line through the potential's change in the film. The ions relax in its field, at 0 K, with the film free along its normal and in shear but clamped in its plane. Constant forces cancel those that the first relaxation left.", "program": "Our DFT code (PAW, 500 eV)", "known_error": "The permittivity was a median of 4% from measurements at room temperature, on 39 crystals, but four of the five measured above 30 came out 18 to 110% too high. The inverse capacitance failed its check, and in trials on about 40 stacks a thicker film, a tighter relaxation or an electrode's finer k-mesh moved it by up to 0.8 m²/F, but for one that then fell into another structure.", "errors_from_the_lines_bend_and_any_leak_alone": {"permittivity": 0.003, "inverse_capacitance_m2_per_F": 0.03}, "static_permittivity": 4.29, "inverse_interface_capacitance_m2_per_F": 9.7, "added_oxide_thickness_A": 3.3}, "with_frozen_ions": {"method": "r²SCAN+rVV10, on 3×3 k-points with 0.026 eV of Fermi–Dirac smearing. A charged sheet over the film draws in 3×10¹² electrons per cm², and the values come from a straight line through the potential's change in the film. The ions are frozen.", "program": "Our DFT code (PAW, 500 eV)", "known_error": "The permittivity was 5% too high on average, against 36 measured crystals. This inverse capacitance wasn't compared with measurements. A k-mesh twice as fine moved it by up to 0.3 m²/F on ten electrodes. VASP repeated it within 0.5 on five of the six stacks that had a value in both codes.", "errors_from_the_lines_bend_and_any_leak_alone": {"permittivity": 0.0004, "inverse_capacitance_m2_per_F": 0.01}, "electronic_permittivity": 2.49, "inverse_interface_capacitance_m2_per_F": 9.5, "added_oxide_thickness_A": 3.3}, "bulk_crystal": {"method": "The dielectric response of the film's bulk crystal in r²SCAN+rVV10, along the film's normal, at 0 K and in a fixed cell", "program": "our DFT code", "known_error": "Against measurements, the electronic value was 5% too high on average (41 crystals). The static one was a median of 5% off (43), but up to 60% too high where a mode is soft, and over three times too high in rutile.", "warnings": ["Some of these results are doubtful; see the notes after them."], "pressure_at_this_lattice_GPa": 0.1, "static_permittivity": 4.34, "electronic_permittivity": 2.49, "notes_on_the_results": {"warnings": ["The static dielectric tensor may be off by 0.2% because a polar mode is soft. Rerun with .accuracy('high') and without any SCF tolerance, then compare the two tensors."]}}, "structure": {"about": "As relaxed above. The first 175 atoms are the film's.", "cell_in_the_plane_A": [[-1.786, 9.282], [-7.145, -6.188]], "symbols": "H O Ca O H H O Ca O H H O Ca O H H O Ca O H H O Ca O H H O Ca O H H O Ca O H H O Ca O H H O Ca O H H O Ca O H H O Ca O H H O Ca O H H O Ca O H H O Ca O H H O Ca O H H O Ca O H H O Ca O H H O Ca O H H O Ca O H H O Ca O H H O Ca O H H O Ca O H H O Ca O H H O Ca O H H O Ca O H H O Ca O H H O Ca O H H O Ca O H H O Ca O H H O Ca O H H O Ca O H H O Ca O H H O Ca O H H O Ca O H H O Ca O H S Mo S S Mo S S Mo S S Mo S S Mo S S Mo S S Mo S S Mo S S Mo S", "positions_A": "-3.57 -2.06 34.72; -3.57 -2.06 33.76; -5.36 -3.09 32.63; -5.36 -1.03 31.48; -5.36 -1.03 30.52; -3.57 -2.06 29.97; -3.57 -2.06 29.00; -5.36 -3.09 27.86; -5.36 -1.03 26.72; -5.36 -1.03 25.76; -3.57 -2.06 25.20; -3.57 -2.06 24.24; -5.36 -3.09 23.10; -5.36 -1.03 21.96; -5.36 -1.03 20.99; -3.57 -2.06 20.44; -3.57 -2.06 19.48; -5.36 -3.09 18.33; -5.36 -1.03 17.19; -5.36 -1.03 16.23; -3.57 -2.05 15.66; -3.57 -2.06 14.70; -5.36 -3.09 13.56; -5.36 -1.03 12.42; -5.36 -1.03 11.46; -5.36 1.04 34.72; -5.36 1.04 33.76; -7.14 0.00 32.63; -7.14 2.07 31.48; -7.14 2.07 30.52; -5.36 1.04 29.97; -5.36 1.04 29.00; -7.14 0.00 27.86; -7.14 2.07 26.72; -7.14 2.07 25.76; -5.36 1.04 25.20; -5.36 1.04 24.24; -7.14 0.00 23.10; -7.14 2.07 21.96; -7.14 2.07 20.99; -5.36 1.03 20.44; -5.36 1.04 19.48; -7.14 0.00 18.33; -7.14 2.07 17.19; -7.15 2.07 16.23; -5.36 1.03 15.66; -5.36 1.03 14.70; -7.14 0.00 13.56; -7.15 2.08 12.45; -7.19 2.07 11.49; -1.78 1.04 34.72; -1.78 1.04 33.76; -3.57 0.00 32.63; -3.57 2.07 31.48; -3.57 2.07 30.52; -1.78 1.04 29.97; -1.78 1.04 29.00; -3.57 0.00 27.86; -3.57 2.07 26.72; -3.57 2.07 25.76; -1.78 1.04 25.20; -1.78 1.04 24.24; -3.57 0.00 23.10; -3.57 2.07 21.96; -3.57 2.07 20.99; -1.79 1.04 20.44; -1.79 1.04 19.48; -3.57 0.00 18.33; -3.57 2.07 17.19; -3.58 2.07 16.23; -1.82 1.05 15.68; -1.80 1.04 14.72; -3.57 0.00 13.56; -3.57 2.07 12.42; -3.57 2.08 11.46; -3.57 4.13 34.72; -3.57 4.13 33.76; -5.36 3.10 32.63; -5.36 5.16 31.48; -5.36 5.16 30.52; -3.57 4.13 29.97; -3.57 4.13 29.00; -5.36 3.10 27.86; -5.36 5.16 26.72; -5.36 5.16 25.76; -3.57 4.13 25.21; -3.57 4.13 24.24; -5.36 3.10 23.10; -5.36 5.16 21.96; -5.36 5.16 20.99; -3.57 4.13 20.44; -3.57 4.13 19.48; -5.36 3.10 18.33; -5.36 5.16 17.19; -5.35 5.17 16.23; -3.57 4.13 15.67; -3.57 4.13 14.70; -5.36 3.10 13.56; -5.36 5.17 12.42; -5.35 5.15 11.46; -7.14 4.13 34.72; -7.14 4.13 33.76; -8.93 3.10 32.63; -7.14 -4.12 31.48; -7.14 -4.12 30.52; -7.14 4.13 29.97; -7.14 4.13 29.00; 0.00 0.00 27.86; -7.14 -4.12 26.72; -7.14 -4.12 25.76; -7.14 4.13 25.20; -7.14 4.13 24.24; 0.00 0.00 23.10; -7.14 -4.12 21.96; -7.14 -4.12 20.99; -7.14 4.13 20.44; -7.14 4.13 19.48; 0.00 0.00 18.34; -7.14 -4.12 17.19; -7.15 -4.13 16.23; -7.12 4.15 15.68; -7.13 4.14 14.72; -7.14 -6.18 13.60; -7.15 -4.13 12.45; -7.12 -4.17 11.49; -7.14 -2.06 34.72; -7.14 -2.06 33.76; -1.78 3.10 32.63; -1.78 5.16 31.48; -1.78 5.16 30.52; -7.14 -2.06 29.97; -7.14 -2.06 29.00; -1.78 3.10 27.86; -1.78 5.16 26.72; -1.78 5.16 25.76; -7.14 -2.06 25.20; -7.14 -2.06 24.24; -1.78 3.10 23.10; -1.78 5.16 21.96; -1.78 5.16 20.99; -7.14 -2.06 20.44; -7.14 -2.06 19.48; -1.78 3.10 18.33; -1.79 5.16 17.19; -1.78 5.15 16.23; -7.14 -2.06 15.66; -7.14 -2.06 14.70; -1.79 3.10 13.56; -1.78 5.16 12.42; -1.79 5.16 11.46; -1.78 7.22 34.72; -1.78 7.22 33.76; -3.57 6.19 32.63; -1.78 -1.03 31.48; -1.78 -1.03 30.52; -1.78 7.22 29.97; -1.78 7.22 29.00; -3.57 6.19 27.86; -1.78 -1.03 26.72; -1.78 -1.03 25.76; -1.78 7.22 25.20; -1.78 7.22 24.24; -3.57 6.19 23.10; -1.78 -1.03 21.96; -1.78 -1.03 20.99; -1.78 7.22 20.44; -1.78 7.22 19.48; -3.57 6.19 18.33; -1.78 -1.03 17.19; -1.78 -1.03 16.23; -1.78 7.19 15.68; -1.78 7.21 14.72; -3.57 6.19 13.56; -1.77 -1.03 12.45; -1.75 -0.99 11.49; -2.98 5.85 6.00; -1.78 4.48 7.57; -2.98 5.85 9.13; -1.79 -0.34 6.00; -2.38 7.57 7.56; -1.78 -0.33 9.12; -2.38 2.76 6.00; -1.19 1.38 7.56; -2.37 2.76 9.13; -7.74 1.72 6.00; -6.55 0.35 7.57; -7.74 1.72 9.12; -6.54 -4.46 6.00; -7.14 3.44 7.56; -6.54 -4.47 9.12; -7.14 -1.37 6.01; -5.95 -2.74 7.57; -7.14 -1.37 9.14; -5.35 3.78 6.00; -4.16 2.41 7.57; -5.36 3.78 9.13; -4.17 -2.40 6.01; -4.76 5.50 7.57; -4.17 -2.40 9.14; -4.76 0.69 6.01; -3.57 -0.68 7.57; -4.76 0.69 9.14"}, "run_times": ["structure search with the learned potential PET-MAD and D3 (229 atoms): 590 s on 16 vCPUs (AMD EPYC).", "r²SCAN+rVV10 relaxation of the stack in our DFT code (202 atoms): 191 s on 16 vCPUs (AMD EPYC).", "r²SCAN+rVV10 gating of the stack with frozen ions in our DFT code (202 atoms): 322 s on 16 vCPUs (AMD EPYC).", "r²SCAN+rVV10 gating of the stack with relaxed ions in our DFT code (202 atoms): 803 s on 32 vCPUs (AMD EPYC).", "r²SCAN+rVV10 dielectric response of the bulk crystal in our DFT code (5 atoms): 19 s on 16 vCPUs (AMD EPYC)."]}